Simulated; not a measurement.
{"formula": "RhPt2Ga2", "space_group": "P-3m1", "property": "orbital make-up of the electronic states", "method": {"name": "r²SCAN, with Löwdin's projections of the states", "program": "our DFT code", "known_error": "In our tests on 61 crystals, our DFT code and VASP agreed within 0.05 eV on a centre and 1 point on a share nine times in ten, but another choice of orbitals often changes a share by 10 to 60% of itself, and typically moves a centre by 0.1 eV, or by 0.3 for an early metal's d and 0.7 for a metal's p."}, "notes": ["Our DFT code projects the states on free atoms' orbitals, made orthogonal by Löwdin's method, and our own script averages over energy, so counts and shares are approximate.", "A shell's centre is the mean energy of the middle 80% of its filled states, over all its element's atoms, and its marks are the means around their 10% and 90% points. Its count includes its share of the bonds, so a formally empty shell has one too.", "Energies are from the Fermi level, and states are counted down to −12 eV, or −17 for Ga 4s and Ga 4p. A shell may have gaps between its marks, so its centre is a mean and needn't be a level. Weight in a distant band can pull a mark far out, and the centre too.", "Densities of states are of both spins, and are converged to about 5%, except beside narrow peaks and in dips. Those at the Fermi level are averaged over about 0.1 eV, so beside a steep edge they take in its tail.", "The rest of the states lies in shells that aren't named, such as most elements' outer s, or in no orbital, as between the atoms. Most metals' empty p shells aren't projected on, so their neighbours' counts and shares take in part of that weight.", "These states are calculated without spin–orbit coupling, which would split Pt 5d."], "structure": {"cell": {"a": 4.137, "c": 5.2}, "sites": [["Rh", "1a", 0, 0, 0], ["Pt", "2d", "1/3", "2/3", 0.3308], ["Ga", "2d", "1/3", "2/3", 0.8156]], "relaxed_in": "r²SCAN", "starting_structure": "a calculated one from the Alexandria database"}, "values": {"filled_shells": {"Rh 4d": {"electrons_per_atom": 8.4, "centre_eV": -2.31, "lower_mark_eV": -5.1, "upper_mark_eV": -0.9}, "Pt 5d": {"electrons_per_atom": 9.0, "centre_eV": -3.52, "lower_mark_eV": -5.6, "upper_mark_eV": -1.6}, "Ga 4s": {"electrons_per_atom": 1.1, "centre_eV": -7.71, "lower_mark_eV": -9.9, "upper_mark_eV": -2.6}, "Ga 4p": {"electrons_per_atom": 2.1, "centre_eV": -4.4, "lower_mark_eV": -7.9, "upper_mark_eV": -1.2}}, "states_at_the_fermi_level_per_eV_per_atom": 0.19, "mean_states_per_eV_per_atom_in_ranges_from_the_fermi_level": {"−1.5 to 0 eV": 0.66, "−0.3 to 0 eV": 0.27, "0 to 0.3 eV": 0.14, "0 to 1.5 eV": 0.32}, "shares_at_the_fermi_level_percent": {"Rh 4d": 31, "Pt 5d": 30, "Ga 4p": 24, "Ga 4s": 6, "the rest": 10}, "states_at_the_fermi_level_per_eV_per_atom_of_its_element": {"Rh 4d": 0.29, "Pt 5d": 0.14, "Ga 4s": 0.027, "Ga 4p": 0.11}}, "ground_state": {"method": "r²SCAN", "program": "our DFT code", "energy_above_hull_meV_per_atom": 32, "magnetic_order": "none"}, "notes_on_the_results": {"notes": ["Within 1.5 eV of the Fermi level the density of states, per eV and atom and averaged over about 0.1 eV, is highest (1.40) at −1.25 eV. Within 1.5 eV of the Fermi level it is lowest (0.14) at +0.15 eV."]}, "run_times": {"this_property": ["Our DFT code, r²SCAN single point with density of states (5 atoms, 700 k-points, 4,212-point k-mesh for the density of states): 28 s on 4 vCPUs (AMD EPYC)."]}}